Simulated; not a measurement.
{"series": "Core levels after adsorption of benzotriazole on hydroxylated SiO₂", "what_changes": "its form and face", "about": "These values are gathered from the members' own records, and the series may have further members that aren't given here. A pair of members is compared in the methods that have both. The methods disagree on it if two put it in opposite orders, each by more than any stated margin, and it's otherwise too close to tell if one is within that margin. Signs are counted likewise. A percentage is null where the mean size is within the margin. Agreement between methods doesn't show that they're right.", "quantities": [{"quantity": "N 1s binding energy from the clean face's vacuum level, in eV", "methods_and_checks": ["Plane-wave PAW DFT in VASP 6.6.1, as the difference of total energies with and without a core hole, corrected on a surface for the hole's periodic images. Each functional takes the same structure, which r²SCAN+rVV10 in our DFT code relaxed, mostly from a learned potential's proposal. Each element's binding energies are tied to one measured line, so the functionals' agreement on their size shows little, and it's their changes between members that test them. The runs have a frozen core, and on our test molecules r²SCAN's 2p shifts of Al, Si, P and S were on average 6 to 7% larger than all-electron PySCF's, by up to 0.6 eV, and some metals' were off by as large a share or more. A small shift whose initial- and final-state parts nearly cancel can be off by a larger one. A member with unlike atoms of an element gives the sort that its note names. Unless the quantity names an element, that atom can be of another element from one member to the next, as the one that binds comes first. Outside metals each face has its own zero, its vacuum level, so a change of binding energy between faces includes that of their potentials, and spectra wouldn't show it as it stands. Members can differ in their site and coverage, and their own records have the known errors."], "members": [{"member": "α-cristobalite SiO₂(101) with 4.9 single silanols per nm²", "note": "1s of N in benzotriazole (which has no bond to the surface), bonded to 2 N; its sort is unchecked against measurements", "r²SCAN": 406.34, "HSE06": 406.46, "PBEsol": 406.39}, {"member": "amorphous SiO₂ with 4.1 OH per nm²", "note": "1s of N in benzotriazole (which has no bond to the surface), bonded to H, N and C; its sort is unchecked against measurements", "r²SCAN": 407.0, "HSE06": 407.06, "PBEsol": 406.99}]}, {"quantity": "shift from free benzotriazole's N bonded to 2 N, in eV", "methods_and_checks": ["Plane-wave PAW DFT in VASP 6.6.1, as the difference of total energies with and without a core hole, corrected on a surface for the hole's periodic images. Each functional takes the same structure, which r²SCAN+rVV10 in our DFT code relaxed, mostly from a learned potential's proposal. Each element's binding energies are tied to one measured line, so the functionals' agreement on their size shows little, and it's their changes between members that test them. The runs have a frozen core, and on our test molecules r²SCAN's 2p shifts of Al, Si, P and S were on average 6 to 7% larger than all-electron PySCF's, by up to 0.6 eV, and some metals' were off by as large a share or more. A small shift whose initial- and final-state parts nearly cancel can be off by a larger one. A member with unlike atoms of an element gives the sort that its note names. Unless the quantity names an element, that atom can be of another element from one member to the next, as the one that binds comes first. Outside metals each face has its own zero, its vacuum level, so a change of binding energy between faces includes that of their potentials, and spectra wouldn't show it as it stands. Members can differ in their site and coverage, and their own records have the known errors."], "members": [{"member": "α-cristobalite SiO₂(101) with 4.9 single silanols per nm²", "note": "1s of N in benzotriazole (which has no bond to the surface), bonded to 2 N; counted from free benzotriazole's N bonded to 2 N; its sort is unchecked against measurements", "r²SCAN": 0.18, "HSE06": 0.16, "PBEsol": 0.16}, {"member": "amorphous SiO₂ with 4.1 OH per nm²", "note": "1s of N in benzotriazole (which has no bond to the surface), bonded to 2 N; counted from free benzotriazole's N bonded to 2 N; its sort is unchecked against measurements", "r²SCAN": 0.21, "HSE06": 0.19, "PBEsol": 0.17}], "agreement": {"margin": 0.1, "all methods": {"on_each_member's_sign": {"agree": 2, "disagree": 0}, "on_each_pair's_order": {"agree": 0, "disagree": 0, "too_close_to_tell": 1}}, "HSE06 against r²SCAN": {"on_each_member's_sign": {"agree": 2, "disagree": 0}, "on_each_pair's_order": {"agree": 0, "disagree": 0, "too_close_to_tell": 1}, "mean_difference": -0.02, "mean_absolute_difference_as_percent_of_the_mean_size": 10.3, "mean_absolute_difference_in_changes_between_members_as_percent_of_their_mean_size": null}, "PBEsol against r²SCAN": {"on_each_member's_sign": {"agree": 2, "disagree": 0}, "on_each_pair's_order": {"agree": 0, "disagree": 0, "too_close_to_tell": 1}, "mean_difference": -0.03, "mean_absolute_difference_as_percent_of_the_mean_size": 15.4, "mean_absolute_difference_in_changes_between_members_as_percent_of_their_mean_size": null}}}, {"quantity": "C 1s binding energy from the clean face's vacuum level, in eV", "methods_and_checks": ["Plane-wave PAW DFT in VASP 6.6.1, as the difference of total energies with and without a core hole, corrected on a surface for the hole's periodic images. Each functional takes the same structure, which r²SCAN+rVV10 in our DFT code relaxed, mostly from a learned potential's proposal. Each element's binding energies are tied to one measured line, so the functionals' agreement on their size shows little, and it's their changes between members that test them. The runs have a frozen core, and on our test molecules r²SCAN's 2p shifts of Al, Si, P and S were on average 6 to 7% larger than all-electron PySCF's, by up to 0.6 eV, and some metals' were off by as large a share or more. A small shift whose initial- and final-state parts nearly cancel can be off by a larger one. A member with unlike atoms of an element gives the sort that its note names. Unless the quantity names an element, that atom can be of another element from one member to the next, as the one that binds comes first. Outside metals each face has its own zero, its vacuum level, so a change of binding energy between faces includes that of their potentials, and spectra wouldn't show it as it stands. Members can differ in their site and coverage, and their own records have the known errors."], "members": [{"member": "α-cristobalite SiO₂(101) with 4.9 single silanols per nm²", "note": "1s of C in benzotriazole (which has no bond to the surface), bonded to N and 2 C; the mean of 1 at 291.35 and 1 at 291.77 in r²SCAN; its sort is unchecked against measurements", "r²SCAN": 291.56, "HSE06": 291.63, "PBEsol": 291.62}, {"member": "amorphous SiO₂ with 4.1 OH per nm²", "note": "1s of C in benzotriazole (which has no bond to the surface), bonded to N and 2 C; the mean of 1 at 291.14 and 1 at 291.55 in r²SCAN; its sort is unchecked against measurements", "r²SCAN": 291.35, "HSE06": 291.41, "PBEsol": 291.39}], "agreement": {"margin": 0.1, "all methods": {"on_each_member's_sign": {"agree": 2, "disagree": 0}, "on_each_pair's_order": {"agree": 1, "disagree": 0}}, "HSE06 against r²SCAN": {"on_each_member's_sign": {"agree": 2, "disagree": 0}, "on_each_pair's_order": {"agree": 1, "disagree": 0}, "mean_difference": 0.065, "mean_absolute_difference_as_percent_of_the_mean_size": 0.0, "mean_absolute_difference_in_changes_between_members_as_percent_of_their_mean_size": 4.8}, "PBEsol against r²SCAN": {"on_each_member's_sign": {"agree": 2, "disagree": 0}, "on_each_pair's_order": {"agree": 1, "disagree": 0}, "mean_difference": 0.05, "mean_absolute_difference_as_percent_of_the_mean_size": 0.0, "mean_absolute_difference_in_changes_between_members_as_percent_of_their_mean_size": 9.5}}}, {"quantity": "shift from free benzotriazole's C bonded to N and 2 C, in eV", "methods_and_checks": ["Plane-wave PAW DFT in VASP 6.6.1, as the difference of total energies with and without a core hole, corrected on a surface for the hole's periodic images. Each functional takes the same structure, which r²SCAN+rVV10 in our DFT code relaxed, mostly from a learned potential's proposal. Each element's binding energies are tied to one measured line, so the functionals' agreement on their size shows little, and it's their changes between members that test them. The runs have a frozen core, and on our test molecules r²SCAN's 2p shifts of Al, Si, P and S were on average 6 to 7% larger than all-electron PySCF's, by up to 0.6 eV, and some metals' were off by as large a share or more. A small shift whose initial- and final-state parts nearly cancel can be off by a larger one. A member with unlike atoms of an element gives the sort that its note names. Unless the quantity names an element, that atom can be of another element from one member to the next, as the one that binds comes first. Outside metals each face has its own zero, its vacuum level, so a change of binding energy between faces includes that of their potentials, and spectra wouldn't show it as it stands. Members can differ in their site and coverage, and their own records have the known errors."], "members": [{"member": "α-cristobalite SiO₂(101) with 4.9 single silanols per nm²", "note": "1s of C in benzotriazole (which has no bond to the surface), bonded to N and 2 C; the mean of 1 at 0.18 and 1 at -0.03 in r²SCAN; counted from free benzotriazole's C bonded to N and 2 C (the one at 291.17 eV in r²SCAN, 1.38, 1.40 and 1.41 Å from its heavy neighbours) and free benzotriazole's C bonded to N and 2 C (the one at 291.79 eV in r²SCAN, 1.36, 1.39 and 1.41 Å from its heavy neighbours); its sort is unchecked against measurements", "r²SCAN": 0.08, "HSE06": 0.08, "PBEsol": 0.04}, {"member": "amorphous SiO₂ with 4.1 OH per nm²", "note": "1s of C in benzotriazole (which has no bond to the surface), bonded to N and 2 C; the mean of 1 at -0.03 and 1 at -0.24 in r²SCAN; counted from free benzotriazole's C bonded to N and 2 C (the one at 291.17 eV in r²SCAN, 1.38, 1.40 and 1.41 Å from its heavy neighbours) and free benzotriazole's C bonded to N and 2 C (the one at 291.79 eV in r²SCAN, 1.36, 1.39 and 1.41 Å from its heavy neighbours); its sort is unchecked against measurements", "r²SCAN": -0.13, "HSE06": -0.14, "PBEsol": -0.19}], "agreement": {"margin": 0.1, "all methods": {"on_each_member's_sign": {"agree": 1, "disagree": 0, "too_close_to_tell": 1}, "on_each_pair's_order": {"agree": 1, "disagree": 0}}, "HSE06 against r²SCAN": {"on_each_member's_sign": {"agree": 1, "disagree": 0, "too_close_to_tell": 1}, "on_each_pair's_order": {"agree": 1, "disagree": 0}, "mean_difference": -0.005, "mean_absolute_difference_as_percent_of_the_mean_size": 4.8, "mean_absolute_difference_in_changes_between_members_as_percent_of_their_mean_size": 4.8}, "PBEsol against r²SCAN": {"on_each_member's_sign": {"agree": 1, "disagree": 0, "too_close_to_tell": 1}, "on_each_pair's_order": {"agree": 1, "disagree": 0}, "mean_difference": -0.05, "mean_absolute_difference_as_percent_of_the_mean_size": 47.6, "mean_absolute_difference_in_changes_between_members_as_percent_of_their_mean_size": 9.5}}}, {"quantity": "shift from free benzotriazole's N bonded to H, C and N, in eV", "methods_and_checks": ["Plane-wave PAW DFT in VASP 6.6.1, as the difference of total energies with and without a core hole, corrected on a surface for the hole's periodic images. Each functional takes the same structure, which r²SCAN+rVV10 in our DFT code relaxed, mostly from a learned potential's proposal. Each element's binding energies are tied to one measured line, so the functionals' agreement on their size shows little, and it's their changes between members that test them. The runs have a frozen core, and on our test molecules r²SCAN's 2p shifts of Al, Si, P and S were on average 6 to 7% larger than all-electron PySCF's, by up to 0.6 eV, and some metals' were off by as large a share or more. A small shift whose initial- and final-state parts nearly cancel can be off by a larger one. A member with unlike atoms of an element gives the sort that its note names. Unless the quantity names an element, that atom can be of another element from one member to the next, as the one that binds comes first. Outside metals each face has its own zero, its vacuum level, so a change of binding energy between faces includes that of their potentials, and spectra wouldn't show it as it stands. Members can differ in their site and coverage, and their own records have the known errors."], "members": [{"member": "α-cristobalite SiO₂(101) with 4.9 single silanols per nm²", "note": "1s of N in benzotriazole (which has no bond to the surface), bonded to H, N and C; counted from free benzotriazole's N bonded to H, C and N; its sort is unchecked against measurements", "r²SCAN": -0.19, "HSE06": -0.18, "PBEsol": -0.22}, {"member": "amorphous SiO₂ with 4.1 OH per nm²", "note": "1s of N in benzotriazole (which has no bond to the surface), bonded to H, N and C; counted from free benzotriazole's N bonded to H, C and N; its sort is unchecked against measurements", "r²SCAN": 0.08, "HSE06": 0.09, "PBEsol": 0.01}], "agreement": {"margin": 0.1, "all methods": {"on_each_member's_sign": {"agree": 1, "disagree": 0, "too_close_to_tell": 1}, "on_each_pair's_order": {"agree": 1, "disagree": 0}}, "HSE06 against r²SCAN": {"on_each_member's_sign": {"agree": 1, "disagree": 0, "too_close_to_tell": 1}, "on_each_pair's_order": {"agree": 1, "disagree": 0}, "mean_difference": 0.01, "mean_absolute_difference_as_percent_of_the_mean_size": 7.4, "mean_absolute_difference_in_changes_between_members_as_percent_of_their_mean_size": 0.0}, "PBEsol against r²SCAN": {"on_each_member's_sign": {"agree": 1, "disagree": 0, "too_close_to_tell": 1}, "on_each_pair's_order": {"agree": 1, "disagree": 0}, "mean_difference": -0.05, "mean_absolute_difference_as_percent_of_the_mean_size": 37.0, "mean_absolute_difference_in_changes_between_members_as_percent_of_their_mean_size": 14.8}}}, {"quantity": "shift from free benzotriazole's N bonded to N and C, in eV", "methods_and_checks": ["Plane-wave PAW DFT in VASP 6.6.1, as the difference of total energies with and without a core hole, corrected on a surface for the hole's periodic images. Each functional takes the same structure, which r²SCAN+rVV10 in our DFT code relaxed, mostly from a learned potential's proposal. Each element's binding energies are tied to one measured line, so the functionals' agreement on their size shows little, and it's their changes between members that test them. The runs have a frozen core, and on our test molecules r²SCAN's 2p shifts of Al, Si, P and S were on average 6 to 7% larger than all-electron PySCF's, by up to 0.6 eV, and some metals' were off by as large a share or more. A small shift whose initial- and final-state parts nearly cancel can be off by a larger one. A member with unlike atoms of an element gives the sort that its note names. Unless the quantity names an element, that atom can be of another element from one member to the next, as the one that binds comes first. Outside metals each face has its own zero, its vacuum level, so a change of binding energy between faces includes that of their potentials, and spectra wouldn't show it as it stands. Members can differ in their site and coverage, and their own records have the known errors."], "members": [{"member": "α-cristobalite SiO₂(101) with 4.9 single silanols per nm²", "note": "1s of N in benzotriazole (which has no bond to the surface), bonded to N and C; counted from free benzotriazole's N bonded to N and C; its sort is unchecked against measurements", "r²SCAN": 0.3, "HSE06": 0.28, "PBEsol": 0.29}, {"member": "amorphous SiO₂ with 4.1 OH per nm²", "note": "1s of N in benzotriazole (which has no bond to the surface), bonded to N and C; counted from free benzotriazole's N bonded to N and C; its sort is unchecked against measurements", "r²SCAN": 0.3, "HSE06": 0.28, "PBEsol": 0.27}], "agreement": {"margin": 0.1, "all methods": {"on_each_member's_sign": {"agree": 2, "disagree": 0}, "on_each_pair's_order": {"agree": 0, "disagree": 0, "too_close_to_tell": 1}}, "HSE06 against r²SCAN": {"on_each_member's_sign": {"agree": 2, "disagree": 0}, "on_each_pair's_order": {"agree": 0, "disagree": 0, "too_close_to_tell": 1}, "mean_difference": -0.02, "mean_absolute_difference_as_percent_of_the_mean_size": 6.7, "mean_absolute_difference_in_changes_between_members_as_percent_of_their_mean_size": null}, "PBEsol against r²SCAN": {"on_each_member's_sign": {"agree": 2, "disagree": 0}, "on_each_pair's_order": {"agree": 0, "disagree": 0, "too_close_to_tell": 1}, "mean_difference": -0.02, "mean_absolute_difference_as_percent_of_the_mean_size": 6.7, "mean_absolute_difference_in_changes_between_members_as_percent_of_their_mean_size": null}}}, {"quantity": "shift from free benzotriazole's C bonded to H and 2 C, in eV", "methods_and_checks": ["Plane-wave PAW DFT in VASP 6.6.1, as the difference of total energies with and without a core hole, corrected on a surface for the hole's periodic images. Each functional takes the same structure, which r²SCAN+rVV10 in our DFT code relaxed, mostly from a learned potential's proposal. Each element's binding energies are tied to one measured line, so the functionals' agreement on their size shows little, and it's their changes between members that test them. The runs have a frozen core, and on our test molecules r²SCAN's 2p shifts of Al, Si, P and S were on average 6 to 7% larger than all-electron PySCF's, by up to 0.6 eV, and some metals' were off by as large a share or more. A small shift whose initial- and final-state parts nearly cancel can be off by a larger one. A member with unlike atoms of an element gives the sort that its note names. Unless the quantity names an element, that atom can be of another element from one member to the next, as the one that binds comes first. Outside metals each face has its own zero, its vacuum level, so a change of binding energy between faces includes that of their potentials, and spectra wouldn't show it as it stands. Members can differ in their site and coverage, and their own records have the known errors."], "members": [{"member": "α-cristobalite SiO₂(101) with 4.9 single silanols per nm²", "note": "1s of C in benzotriazole (which has no bond to the surface), bonded to H and 2 C; counted from free benzotriazole's C bonded to H and 2 C (the mean of 4 such atoms, at 290.61 eV in r²SCAN, which lie from 290.48 to 290.77); its sort is unchecked against measurements", "r²SCAN": -0.03, "HSE06": -0.02, "PBEsol": -0.06}, {"member": "amorphous SiO₂ with 4.1 OH per nm²", "note": "1s of C in benzotriazole (which has no bond to the surface), bonded to H and 2 C; counted from free benzotriazole's C bonded to H and 2 C (the mean of 4 such atoms, at 290.61 eV in r²SCAN, which lie from 290.48 to 290.77); its sort is unchecked against measurements", "r²SCAN": -0.56, "HSE06": -0.57, "PBEsol": -0.63}], "agreement": {"margin": 0.1, "all methods": {"on_each_member's_sign": {"agree": 1, "disagree": 0, "too_close_to_tell": 1}, "on_each_pair's_order": {"agree": 1, "disagree": 0}}, "HSE06 against r²SCAN": {"on_each_member's_sign": {"agree": 1, "disagree": 0, "too_close_to_tell": 1}, "on_each_pair's_order": {"agree": 1, "disagree": 0}, "mean_difference": 0.0, "mean_absolute_difference_as_percent_of_the_mean_size": 3.4, "mean_absolute_difference_in_changes_between_members_as_percent_of_their_mean_size": 3.8}, "PBEsol against r²SCAN": {"on_each_member's_sign": {"agree": 1, "disagree": 0, "too_close_to_tell": 1}, "on_each_pair's_order": {"agree": 1, "disagree": 0}, "mean_difference": -0.05, "mean_absolute_difference_as_percent_of_the_mean_size": 16.9, "mean_absolute_difference_in_changes_between_members_as_percent_of_their_mean_size": 7.5}}}]}